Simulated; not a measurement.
{"formula": "LiBaF3", "space_group": "Pm-3m", "property": "electronic permittivity and Born charges", "method": {"name": "HSE06 perturbation theory, with the ions held, on the structure from r²SCAN", "program": "dft", "known_error": "In our tests of HSE06 on 19 crystals without moments, the electronic permittivity was typically 2% from the measured one, and at worst 35% too low."}, "notes": ["The indices and the reflectance, at normal incidence, hold well below the gap and above the vibrations, and the polarisability is by Clausius and Mossotti's relation.", "Tensors have x along a and y in the plane of a and b, and a Born tensor is that of the atom at its site's listed position, with a row for each direction of the field.", "The structure's stability wasn't tested in HSE06.", "The remaining notes are on the crystal's structure and ground state.", "The gap of a halide in r²SCAN is typically 25 to 35% too narrow, by our tests."], "structure": {"cell": {"a": 3.982}, "sites": [["Li", "1a", 0, 0, 0], ["Ba", "1b", 0.5, 0.5, 0.5], ["F", "3d", 0.5, 0, 0]], "relaxed_in": "r²SCAN", "starting_structure": "a calculated one from the Materials Project"}, "values": {"electronic_permittivity": 2.44, "refractive_index": 1.56, "principal_refractive_indices": [1.561, 1.561, 1.561], "birefringence": 0.0, "reflectance_below_the_gap": 0.048, "electronic_polarisability_Å3_per_formula_unit": 4.88, "electronic_permittivity_tensor": [[2.44, 0, 0], [0, 2.44, 0], [0, 0, 2.44]], "born_charges_e": [{"site": "Li", "mean": 1.06}, {"site": "Ba", "mean": 2.72}, {"site": "F", "mean": -1.26, "tensor": [[-1.04, 0, 0], [0, -1.37, 0], [0, 0, -1.37]]}]}, "measured": ["The measured refractive index is 1.544, on a powder (Swanson et al., NBS Monograph 25, Section 5, 1967).", "An index that is measured with visible or near-infrared light lies above its long-wavelength limit, and the more so the nearer the light is to the gap.", "Measured: refractive index 1.64 (at 193 nm)."], "ground_state": {"method": "r²SCAN", "program": "dft", "energy_above_hull_meV_per_atom": 0, "magnetic_order": "none"}, "run_times": {"this_property": ["HSE06 single point (5 atoms, 54 k-points): 9 s on 16 vCPUs (Intel Xeon).", "HSE06 DFPT permittivity and Born charges with their ground state (5 atoms, 54 k-points, 96-point k-mesh for the field's response in a reduced basis, 432-point k-mesh for the sum of the electric susceptibility, 3×3×3 k-mesh for the exact exchange in that response): 47 s on 16 vCPUs (AMD EPYC).", "Together these used 15 vCPU-minutes."]}}